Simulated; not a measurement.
{"material": "amorphous SiO₂/largely crystalline HfO₂ with an oxide layer of 75% Y and 25% Rb", "family": "dipole layers between amorphous silica and largely crystalline hafnia", "design": {"dopant": "Y", "codopant": "Rb", "share": 25}, "added_cations_1e14_per_cm2": {"Rb": 1.81, "Y": 5.44}, "method": "Learned potentials made this structure. NEP89 quenched the two films, and PET-MAD relaxed them, and then, with every mass set to 25 u, melted the middle of the stack at 5000 K, held it at 3200 K for 4.5 ps, cooled it to 1400 K in 9 ps and then to 100 K, and relaxed it. r²SCAN at 500 eV (PAW, Γ point, dipole correction) then relaxed it for up to 12 steps, towards 0.12 eV/Å. Atoms tagged 0 stayed where the potentials put them, and those tagged 2 moved as one body. The undoped stacks' and crystalline oxides' values were calculated beforehand in the DFT code, with the same PAW files. A threshold shift is the vacuum step of a blank, which is the same stack with a layer of HfO₂, less this stack's.", "check_against_measurements": "This method missed its check: for six elements, differences between mean shifts were 0.32 V off, where 0.25 was allowed and predicting no change gives 0.44. That supports a large change's direction, and not its size. The other quantities are unchecked. No measured shift was compared for Rb. Measured with Y alone, in other stacks: −0.14 V for 0.1 nm of its oxide, and −0.22 V for 0.7 nm (Zheng et al., IEEE Transactions on Electron Devices, 2022).", "limits": "There is no silicon channel, gate metal or fixed charge, and the layer was put at the interface by hand. The potentials have no explicit long-range electrostatics. PET-MAD's energies favour large dipoles more than r²SCAN's do, so it probably exaggerates differences between layers. The slab's free faces can set its gap. The melt's height is fixed by an assumed volume for each oxide, which the added thickness mostly repeats.", "note": "This is one small glass. Its step scatters from glass to glass by 0.6 to 1.2 V, depending on the layer, so only the mean of many is a prediction. A state's shares are as the DFT code divides it among the atoms, and another division would give other shares.", "zero_of_the_shifts": "The blank only adds HfO₂ to HfO₂, which should shift nothing, yet its vacuum step lies 0.26 ± 0.05 V from that of the stack with no layer, for an unknown cause. So the zero of these shifts is unsure by about that much, and those from the blank were mostly more negative than the measured ones.", "threshold_shift_of_all_cells_V": {"mean": -1.014, "standard_error": 0.09, "cells": 125, "mean_from_the_stack_with_no_layer": -0.749}, "r2SCAN": {"vacuum_step_hafnia_less_silica_eV": -0.262, "slab_gap_eV": 4.042, "highest_filled_state_shares": {"Si": 0.06, "O": 0.94, "Hf": 0.0, "Y": 0.0, "Rb": 0.0}, "lowest_empty_state_shares": {"Si": 0.07, "O": 0.48, "Hf": 0.42, "Y": 0.01, "Rb": 0.01}, "threshold_shift_V": -0.699, "largest_force_left_eV_per_angstrom": 0.121, "dopants": {"Rb": {"effective_coordination_number": 7.1, "oxygen_bond_angstrom": 2.963, "share_of_its_oxygens_on_Si": 0.94, "share_of_its_oxygens_on_Hf": 0.19}, "Y": {"effective_coordination_number": 5.36, "oxygen_bond_angstrom": 2.256, "share_of_its_oxygens_on_Si": 0.48, "share_of_its_oxygens_on_Hf": 0.6}}, "Si_O_Si_bridges": 40, "oxygens_on_one_Si": 16, "O_O_bonds": 0}, "structure_from_the_learned_potentials": {"cell_angstrom": [10.5, 10.5, 29.0], "elements": "Si O Si O O Si Si O Si O O O O Si O Si O O O O Si O Si O O Si Si Si O O O O Si O O Si O O O Si O O O Si O Si O O O O O O O Si Si O O O O O O O Si Si Si O Si O O Si O O Hf Hf Hf Hf Hf O O O Hf Hf O Hf Hf O O O O O O Hf O O O O O O Hf Hf O Hf O O O O O O Hf O O O Hf O Hf O Hf Hf O O O O O Hf O Hf O O O O O Hf Hf O Hf Hf O O O O O O O O O O O O O O Y O Y O Rb Y O Y Y O Y Rb", "tags": "111100101001000000000101111000010101001010100010101100110001111111110011222122222111221121121212111112121112121222121121221212121221122121112122111111111111111111", "positions_angstrom": [[8.036, 5.401, 8.288], [3.173, 5.306, 13.71], [0.669, 1.931, 12.073], [0.745, 7.219, 15.542], [0.617, 8.298, 5.617], [5.634, 7.336, 8.298], [3.959, 5.377, 12.279], [6.863, 6.361, 8.747], [3.39, 9.065, 15.918], [8.092, 10.269, 7.693], [0.619, 5.64, 5.753], [5.151, 7.993, 9.693], [3.835, 1.949, 5.127], [0.667, 4.243, 6.583], [4.625, 6.351, 7.472], [8.202, 0.136, 6.099], [4.425, 3.103, 7.368], [7.179, 9.641, 5.287], [0.771, 4.534, 8.181], [8.822, 2.155, 8.328], [4.677, 1.736, 8.207], [3.382, 4.404, 11.089], [8.435, 2.931, 6.961], [10.355, 7.388, 9.556], [0.929, 4.663, 15.134], [7.379, 7.04, 13.265], [3.394, 2.766, 11.034], [1.352, 7.004, 6.213], [7.817, 1.752, 5.976], [5.42, 7.312, 5.125], [9.778, 3.491, 6.261], [4.543, 9.433, 11.943], [3.579, 0.453, 5.77], [7.822, 5.454, 12.915], [2.006, 3.444, 6.15], [5.064, 8.057, 11.338], [9.753, 10.49, 5.618], [1.272, 7.04, 7.846], [4.008, 6.863, 11.739], [5.799, 8.831, 5.692], [3.968, 2.201, 12.43], [2.869, 7.014, 5.664], [3.628, 7.487, 16.311], [7.788, 0.97, 8.742], [6.238, 1.427, 8.531], [0.658, 9.84, 6.115], [7.456, 2.958, 11.921], [2.009, 0.063, 5.56], [9.126, 5.101, 9.498], [0.725, 9.852, 7.724], [7.85, 0.711, 10.323], [1.048, 0.514, 12.748], [3.978, 0.544, 7.348], [3.627, 3.347, 5.972], [6.91, 4.11, 12.943], [1.895, 9.103, 9.962], [5.976, 8.555, 7.285], [4.214, 4.76, 5.374], [7.401, 4.099, 7.484], [8.754, 7.849, 13.45], [8.422, 0.645, 12.91], [3.972, 2.081, 9.661], [0.806, 3.125, 14.769], [10.318, 5.975, 8.623], [8.327, 1.579, 11.634], [6.492, 7.601, 12.014], [0.974, 8.493, 8.9], [0.451, 3.111, 13.168], [4.566, 9.791, 5.209], [4.319, 6.324, 5.869], [9.841, 1.994, 11.156], [9.187, 6.191, 7.403], [6.942, 4.333, 22.343], [9.529, 2.58, 23.441], [4.279, 9.582, 23.434], [0.697, 5.933, 19.641], [9.531, 9.579, 23.439], [8.382, 0.833, 23.867], [5.533, 6.081, 21.858], [2.811, 6.082, 22.054], [1.695, 4.333, 22.345], [5.314, 6.399, 19.776], [1.71, 4.172, 20.113], [0.349, 2.45, 19.557], [9.528, 6.078, 23.441], [5.573, 4.336, 23.818], [9.564, 6.778, 18.767], [9.713, 4.251, 19.436], [0.323, 7.835, 23.807], [6.298, 6.388, 17.951], [7.253, 3.406, 18.097], [1.696, 7.833, 22.338], [10.466, 9.042, 17.559], [8.381, 4.333, 23.869], [1.781, 5.626, 17.849], [0.322, 4.328, 23.815], [6.105, 9.558, 17.681], [1.232, 0.798, 20.241], [9.733, 7.296, 16.765], [2.283, 5.958, 15.736], [4.589, 8.151, 19.509], [6.944, 7.828, 22.339], [6.69, 3.526, 14.444], [2.808, 2.585, 22.058], [9.841, 1.133, 18.272], [6.464, 6.962, 14.634], [4.594, 2.225, 18.039], [0.284, 2.575, 21.859], [5.892, 2.854, 19.51], [8.063, 6.079, 22.047], [6.947, 7.606, 20.292], [5.53, 2.591, 21.858], [6.946, 0.833, 22.34], [2.808, 9.583, 22.046], [8.455, 10.262, 17.268], [5.572, 0.834, 23.806], [5.137, 0.688, 16.718], [6.242, 9.418, 19.702], [8.382, 7.826, 23.867], [4.432, 4.493, 19.438], [8.058, 2.584, 22.053], [3.132, 7.836, 23.864], [8.022, 8.338, 16.44], [4.279, 2.584, 23.444], [1.332, 7.73, 20.195], [1.693, 0.832, 22.34], [2.325, 9.463, 14.778], [3.132, 0.831, 23.865], [4.63, 1.299, 14.95], [0.281, 9.584, 21.854], [5.573, 7.833, 23.81], [6.059, 7.753, 16.387], [2.998, 3.915, 18.167], [3.132, 4.336, 23.875], [4.28, 6.083, 23.443], [8.112, 5.209, 18.659], [5.531, 9.578, 21.851], [6.434, 0.968, 20.106], [1.627, 2.486, 18.004], [6.844, 4.59, 20.236], [0.288, 6.078, 21.86], [3.191, 10.221, 17.07], [0.322, 0.828, 23.813], [8.055, 9.58, 22.057], [3.627, 4.446, 16.344], [4.966, 9.326, 15.449], [5.385, 4.622, 12.611], [10.126, 2.492, 15.664], [8.263, 9.625, 19.181], [7.148, 1.172, 16.571], [3.417, 0.161, 13.238], [9.695, 10.417, 15.611], [9.818, 9.746, 13.643], [8.711, 5.36, 16.725], [0.094, 5.862, 12.219], [10.461, 9.492, 19.68], [1.821, 2.373, 11.029], [4.262, 3.329, 14.49], [1.038, 0.736, 16.588], [2.127, 2.215, 15.026], [8.116, 3.169, 16.082], [1.109, 1.737, 8.648]]}, "structure_after_r2SCAN": {"cell_angstrom": [10.5, 10.5, 29.0], "elements": "Si O Si O O Si Si O Si O O O O Si O Si O O O O Si O Si O O Si Si Si O O O O Si O O Si O O O Si O O O Si O Si O O O O O O O Si Si O O O O O O O Si Si Si O Si O O Si O O Hf Hf Hf Hf Hf O O O Hf Hf O Hf Hf O O O O O O Hf O O O O O O Hf Hf O Hf O O O O O O Hf O O O Hf O Hf O Hf Hf O O O O O Hf O Hf O O O O O Hf Hf O Hf Hf O O O O O O O O O O O O O O Y O Y O Rb Y O Y Y O Y Rb", "tags": "111100101001000000000101111000010101001010100010101100110001111111110011222122222111221121121212111112121112121222121121221212121221122121112122111111111111111111", "positions_angstrom": [[8.037, 5.406, 8.285], [3.869, 4.919, 13.797], [0.85, 1.374, 12.056], [1.294, 6.333, 15.378], [0.617, 8.298, 5.617], [5.634, 7.336, 8.298], [4.403, 5.032, 12.281], [6.863, 6.361, 8.747], [3.991, 8.366, 15.822], [8.092, 10.269, 7.693], [0.619, 5.64, 5.753], [5.205, 7.934, 9.722], [3.835, 1.949, 5.127], [0.667, 4.243, 6.583], [4.625, 6.351, 7.472], [8.202, 0.136, 6.099], [4.425, 3.103, 7.368], [7.179, 9.641, 5.287], [0.771, 4.534, 8.181], [8.822, 2.155, 8.328], [4.677, 1.736, 8.207], [3.546, 4.123, 11.225], [8.435, 2.931, 6.961], [10.367, 7.415, 9.551], [1.776, 3.803, 14.918], [7.773, 6.622, 13.032], [3.526, 2.498, 11.113], [1.352, 7.004, 6.213], [7.817, 1.752, 5.976], [5.42, 7.312, 5.125], [9.778, 3.491, 6.261], [4.878, 9.089, 12.081], [3.579, 0.453, 5.77], [8.253, 5.074, 12.632], [2.006, 3.444, 6.15], [5.358, 7.774, 11.353], [9.753, 10.49, 5.618], [1.272, 7.04, 7.846], [4.375, 6.512, 11.727], [5.799, 8.831, 5.692], [4.212, 1.815, 12.388], [2.869, 7.014, 5.664], [4.234, 6.793, 16.216], [7.788, 0.97, 8.742], [6.238, 1.427, 8.531], [0.658, 9.84, 6.115], [7.855, 2.621, 11.727], [2.009, 0.063, 5.56], [9.126, 5.101, 9.485], [0.725, 9.852, 7.724], [7.89, 0.454, 10.247], [1.318, -0.077, 12.568], [3.978, 0.544, 7.348], [3.627, 3.347, 5.972], [7.332, 3.76, 12.737], [2.006, 9.074, 9.882], [5.976, 8.555, 7.285], [4.214, 4.76, 5.374], [7.401, 4.099, 7.484], [9.158, 7.402, 13.206], [8.549, 0.26, 12.865], [3.975, 1.964, 9.648], [1.243, 2.324, 14.769], [10.311, 5.993, 8.635], [8.537, 1.157, 11.56], [6.843, 7.258, 11.848], [1.001, 8.492, 8.885], [0.441, 2.328, 13.311], [4.566, 9.791, 5.209], [4.319, 6.324, 5.869], [10.084, 1.367, 11.053], [9.184, 6.208, 7.405], [7.669, 3.486, 22.132], [10.256, 1.733, 23.231], [5.006, 8.735, 23.224], [1.356, 5.101, 19.463], [10.258, 8.733, 23.228], [9.109, -0.014, 23.656], [6.26, 5.234, 21.648], [3.538, 5.235, 21.844], [2.422, 3.486, 22.135], [6.009, 5.574, 19.57], [2.399, 3.333, 19.924], [1.023, 1.606, 19.377], [10.255, 5.232, 23.23], [6.3, 3.489, 23.607], [10.241, 5.973, 18.565], [10.392, 3.435, 19.233], [1.049, 6.988, 23.597], [6.953, 5.602, 17.722], [7.888, 2.631, 17.862], [2.422, 6.986, 22.127], [11.1, 8.293, 17.311], [9.108, 3.486, 23.659], [2.468, 4.809, 17.734], [1.049, 3.481, 23.605], [6.768, 8.838, 17.509], [1.939, -0.043, 20.033], [10.298, 6.551, 16.59], [2.917, 5.228, 15.72], [5.287, 7.324, 19.29], [7.671, 6.981, 22.129], [7.153, 3.131, 14.229], [3.535, 1.738, 21.847], [10.463, 0.278, 18.198], [6.928, 6.416, 14.418], [5.233, 1.428, 17.943], [1.011, 1.728, 21.649], [6.592, 2.039, 19.341], [8.79, 5.232, 21.837], [7.642, 6.753, 20.078], [6.256, 1.744, 21.648], [7.672, -0.014, 22.129], [3.535, 8.737, 21.836], [9.041, 9.537, 17.118], [6.298, -0.013, 23.596], [5.738, -0.027, 16.548], [6.936, 8.591, 19.521], [9.109, 6.979, 23.656], [5.132, 3.667, 19.311], [8.785, 1.738, 21.842], [3.859, 6.99, 23.654], [8.624, 7.616, 16.221], [5.006, 1.737, 23.234], [2.014, 6.896, 19.981], [2.42, -0.014, 22.13], [2.847, 8.794, 14.772], [3.859, -0.016, 23.655], [5.113, 0.756, 14.875], [1.008, 8.737, 21.643], [6.3, 6.986, 23.6], [6.651, 7.059, 16.26], [3.679, 3.059, 18.069], [3.858, 3.489, 23.664], [5.007, 5.236, 23.233], [8.801, 4.392, 18.452], [6.258, 8.732, 21.641], [7.173, 0.146, 19.894], [2.305, 1.642, 17.832], [7.565, 3.764, 20.028], [1.015, 5.231, 21.65], [3.824, 9.494, 17.004], [1.049, -0.019, 23.603], [8.782, 8.733, 21.847], [4.283, 3.665, 16.256], [5.544, 8.667, 15.332], [5.818, 4.207, 12.329], [10.676, 1.898, 15.883], [8.929, 8.738, 18.972], [7.732, 0.442, 16.348], [3.615, -0.244, 13.281], [10.225, 9.796, 15.447], [10.018, 9.328, 13.444], [9.318, 4.614, 16.495], [0.644, 5.285, 12.54], [11.144, 8.664, 19.479], [1.951, 2.143, 11.164], [4.877, 2.793, 14.352], [1.643, -0.128, 16.482], [2.446, 1.237, 14.784], [8.619, 2.46, 15.824], [1.156, 1.748, 8.692]]}, "run_times": ["melt and quench of 2 cells with the learned potential PET-MAD, 64 runs (162 atoms): 2,376 to 4,956 s each on 4 vCPUs (AMD EPYC, Intel Xeon).", "r²SCAN relaxation, 126 runs (162 atoms): 130 to 880 s each on 16 vCPUs (AMD EPYC, Intel Xeon).", "HSE06 single point, 4 runs (162 atoms): 788 to 1,684 s each on 16 vCPUs (Intel Xeon)."]}